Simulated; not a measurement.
{"film": "amorphous In–Ga oxide (In:Ga = 1:5)", "defect": "an oxygen vacancy", "method": "Plane-wave PAW DFT in VASP 6.6.1, with the potentials In_d, Ga_d_GW, Zn, O and H, at 450 eV, in a periodic amorphous cell of about 72 metal atoms, made self-consistent at the one k-point (¼, ¼, ¼). Each run begins with a rough one in PBEsol, which in a charged cell gives a BRMIX warning, as it starts from neutral atoms. Every run is a single point at a structure that r²SCAN relaxed in our DFT code, in a cell that a learned potential had quenched. A defect's structure is a minimum from a search about one site. It needn't be the lowest there, nor its charge the stable one. The cell has one defect for about 100 O, and a uniform background cancels any charge. Its O are matched to the perfect film's by the least movement, which also names any vacant site, and a distance from the defect is from the nearest of that site and its H. The O K edge is the absorption of X-rays by one O's 1s electron, in the dipole approximation, as the mean of three polarisations. The cell is made self-consistent, without spin, with a whole 1s electron or half of one taken from that O and from the cell, in the meta-GGA r²SCAN or LAK. With that density held, the empty levels are found at four special k-points. A line's energy is its level, plus the cost in total energy of the whole hole in the same functional, plus one constant for each method, which puts crystalline ZnO's highest peak at 537.6 eV, the median of seven published spectra, which span 1.1 eV. Lines are Gaussians, 1 eV wide at half height, and there are no vibrations or excitations of a second electron. Everything is for 528 to 548 eV. The edge is where the cross-section first reaches 0.25 Mb, the mean energy is weighted by it, and a peak is a maximum that stands out by 3% of the highest. An initial-state shift is the depth of r²SCAN's 1s level with no hole, less the mean in the perfect cell. For that, the levels of the half of the atoms that lie furthest from the defect are aligned with the perfect cell's. The O is the hydroxyl's, or at a vacancy the one within 4 Å whose level the vacancy changes most, up or down. It's compared with the O at the same site of the perfect film. A film's spectrum would be the mean over all its O. The initial-state shifts aren't corrected for the charged defect's periodic images or background. In, Ga and Zn count as bonded to O within 2.65, 2.35 and 2.5 Å, and to H within 2.45, 2.2 and 2.25, and H to O within 1.3.", "film's_making": "The film is modelled by 8 cubic, periodic and stoichiometric cells of 180 atoms, with no surface and no hydrogen of their own. A learned potential cooled each from a melt, at 10 K/ps from 1,900 to 700 K, at no pressure. r²SCAN relaxed the cells to zero pressure, though a cube keeps a shear stress of about 1 GPa, and aged them: it put a vacancy (neutral, and +2) or a proton at each O, or a hydride beside each metal atom, relaxed, undid that and relaxed again, and kept any form that was over 0.04 eV lower with no O–O or metal–metal bond. A wider search can still find lower ones. A sputtered or ALD film isn't made so, and its structure may differ.", "known_errors": "At three sites in r²SCAN with a whole hole, a 3×3×3 mesh in place of the four k-points changed the cross-section by 1% on average, and moved the edge and peaks by at most 0.1 eV, though a faint peak can come or go. No larger cell was tried, and no second code has repeated a spectrum.", "lab_check": "Six measured peaks of crystalline β-Ga₂O₃, In₂O₃ and Mg(OH)₂ were compared with our nearest ones. On the scale that we had fixed beforehand, from the highest peaks of ZnO and MgO, r²SCAN's with a whole hole were 1.0 eV off on average, or 30% of the peaks' spacing, which misses our bar of 15%. That matched different peaks of MgO, so after seeing the spectra we set the scale here on ZnO alone. On it the miss is 0.5 eV (15%) with a whole hole in either functional, which is no fresh test. Half a hole does as well on the oxides, but gives no separate first peak in the hydroxide. The heights weren't checked, and we found no measured spectrum of a film like these or of a defect.", "series": "O K edges: oxygen vacancies in amorphous In–Ga oxide (In:Ga = 1:5)", "cell": {"name": "cell 3, site 167", "atoms_with_no_defect": "In12 Ga60 O108", "side_Å": 13.06, "film's_density_g/cm³": 5.5}, "charge": "+2", "metals_about_the_vacant_site_in_the_perfect_film": "Ga3", "atoms_within_4_Å_of_the_defect_or_described_below,_by_their_numbers_in_this_cell,_xyz_in_Å": "the vacant site: 0.00 0.00 0.00; O 169: -1.48 -0.61 0.63; O 158: 0.21 1.61 -0.78; Ga 52: -1.58 0.45 -0.91; Ga 42: 0.05 -1.31 1.39; Ga 35: 1.85 0.69 -0.25; O 89: 1.56 -0.34 1.33; O 141: 2.41 -0.95 -1.07; O 135: 0.36 -0.45 -2.99; O 72: -0.83 2.22 1.93; O 149: -2.16 -1.18 -1.84; O 98: 0.07 -3.08 0.82; O 166: 2.31 2.11 0.99; O 93: -1.62 1.32 -2.58; O 175: -2.93 1.56 -0.19; O 124: -0.85 -1.46 3.03; Ga 17: -0.35 2.59 -2.29; Ga 69: 1.77 -1.69 -2.67; Ga 25: -2.62 2.00 1.61; O 96: 0.55 -3.05 -1.99; In 2: 0.59 3.50 1.02; Ga 32: -2.65 -1.21 2.42; O 163: 3.22 1.59 -1.38; Ga 28: -1.25 -1.27 -3.48; Ga 65: -0.66 -3.78 -0.75; Ga 48: -3.18 -2.21 -0.63", "about_this_form": ["The perfect film here is a lower form of the cell, to which the search for this defect led."], "O": "atom 158", "is": "the most changed O within 4 Å", "neighbours_(and_how_many_O_each_metal_has)": "Ga at 1.89 Å (4 O), Ga at 1.95 Å (5 O), Ga at 2.13 Å (5 O), In at 2.64 Å (6 O)", "from_the_defect_Å": 1.8, "in_the_perfect_film": "Ga at 1.79 Å (4 O), Ga at 1.93 Å (5 O), In at 2.17 Å (6 O)", "moved_from_there_Å": 0.98, "initial-state_shift_in_r²SCAN_eV": 0.66, "of_which_the_change_from_the_perfect_film_eV": 0.93, "absorption_in_the_perfect_film": {"cross-section_in_Mb_at_every_0.5_eV_from_528_eV": {"r²SCAN, whole hole": "0.00 0.00 0.00 0.00 0.00 0.00 0.01 0.05 0.12 0.29 0.57 0.91 1.25 1.21 0.80 0.62 0.58 0.54 0.60 0.73 0.78 0.75 0.70 0.66 0.62 0.64 0.70 0.68 0.59 0.49 0.43 0.42 0.40 0.35 0.31 0.30 0.30 0.28 0.29 0.33 0.39", "r²SCAN, half a hole": "0.00 0.00 0.00 0.00 0.00 0.01 0.03 0.07 0.14 0.25 0.39 0.66 1.07 1.23 1.03 0.83 0.68 0.59 0.67 0.82 0.91 0.88 0.79 0.74 0.76 0.80 0.82 0.86 0.83 0.69 0.60 0.55 0.49 0.43 0.41 0.38 0.34 0.32 0.35 0.41 0.43", "LAK, whole hole": "0.00 0.00 0.00 0.00 0.00 0.00 0.02 0.06 0.14 0.32 0.62 0.93 1.20 1.11 0.76 0.63 0.60 0.54 0.60 0.71 0.74 0.69 0.64 0.61 0.59 0.59 0.65 0.66 0.59 0.49 0.43 0.42 0.39 0.34 0.31 0.30 0.30 0.29 0.29 0.33 0.38"}, "peaks_in_eV_(and_Mb)": {"r²SCAN, whole hole": "534.2 (1.31), 538.0 (0.78), 541.2 (0.70)", "r²SCAN, half a hole": "534.4 (1.24), 538.1 (0.91), 541.6 (0.86)", "LAK, whole hole": "534.1 (1.22), 537.9 (0.74), 541.3 (0.66)"}, "edge_eV": {"r²SCAN, whole hole": 532.42, "r²SCAN, half a hole": 532.51, "LAK, whole hole": 532.36}, "mean_energy_eV": {"r²SCAN, whole hole": 538.78, "r²SCAN, half a hole": 539.19, "LAK, whole hole": 538.75}}, "absorption_with_the_defect": {"cross-section_in_Mb_at_every_0.5_eV_from_528_eV": {"r²SCAN, whole hole": "0.00 0.00 0.00 0.00 0.00 0.00 0.01 0.06 0.14 0.27 0.57 1.12 1.55 1.54 1.20 0.78 0.55 0.51 0.53 0.60 0.66 0.73 0.77 0.63 0.50 0.48 0.48 0.51 0.49 0.43 0.38 0.35 0.32 0.29 0.28 0.27 0.29 0.34 0.36 0.32 0.32", "r²SCAN, half a hole": "0.00 0.00 0.00 0.00 0.00 0.00 0.02 0.07 0.14 0.25 0.47 0.82 1.27 1.64 1.52 1.09 0.83 0.67 0.64 0.70 0.82 0.97 0.95 0.77 0.66 0.62 0.65 0.69 0.61 0.51 0.49 0.45 0.40 0.36 0.32 0.33 0.37 0.39 0.37 0.35 0.37", "LAK, whole hole": "0.00 0.00 0.00 0.00 0.00 0.00 0.02 0.09 0.16 0.29 0.63 1.17 1.50 1.45 1.13 0.73 0.53 0.50 0.51 0.55 0.62 0.71 0.74 0.60 0.48 0.47 0.48 0.50 0.49 0.42 0.37 0.35 0.32 0.30 0.28 0.26 0.28 0.34 0.35 0.32 0.31"}, "peaks_in_eV_(and_Mb)": {"r²SCAN, whole hole": "534.2 (1.60), 538.9 (0.78), 546.8 (0.36)", "r²SCAN, half a hole": "534.6 (1.67), 538.7 (1.00), 541.4 (0.69)", "LAK, whole hole": "534.1 (1.53), 538.8 (0.75), 546.8 (0.36)"}, "edge_eV": {"r²SCAN, whole hole": 532.45, "r²SCAN, half a hole": 532.5, "LAK, whole hole": 532.39}, "mean_energy_eV": {"r²SCAN, whole hole": 538.31, "r²SCAN, half a hole": 538.61, "LAK, whole hole": 538.28}}, "change_from_the_perfect_film_eV": {"edge": {"r²SCAN, whole hole": 0.04, "r²SCAN, half a hole": 0.0, "LAK, whole hole": 0.03}, "mean energy": {"r²SCAN, whole hole": -0.47, "r²SCAN, half a hole": -0.58, "LAK, whole hole": -0.48}}, "run_times": ["r²SCAN ground state, with core levels and field gradients, in VASP, 2 runs (179 to 180 atoms): 544 to 928 s each on 16 vCPUs (AMD EPYC, Intel Xeon).", "r²SCAN single point with a core hole, and its absorption at that density, in VASP, 2 runs (179 to 180 atoms): 2,505 to 3,549 s each on 16 vCPUs (AMD EPYC, Intel Xeon).", "r²SCAN single point with half a core hole, and its absorption at that density, in VASP, 2 runs (179 to 180 atoms): 1,592 to 3,089 s each on 16 vCPUs (AMD EPYC).", "LAK single point with a core hole, and its absorption at that density, in VASP, 2 runs (179 to 180 atoms): 1,824 to 2,253 s each on 16 vCPUs (AMD EPYC, Intel Xeon).", "LAK ground state, with core levels and field gradients, in VASP, 2 runs (179 to 180 atoms): 684 to 748 s each on 16 vCPUs (AMD EPYC, Intel Xeon)."]}